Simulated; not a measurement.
{"formula": "LaAl12", "space_group": "I4/mmm", "property": "electric field gradients and quadrupole couplings", "method": {"name": "r²SCAN", "program": "dft", "known_error": "In our tests on 74 crystals, 83 quadrupole couplings of various elements lay typically 10% from the measured ones, and within 25% four times in five, though small ones can be far off."}, "notes": ["The gradients are for atoms at rest. Vzz is the tensor's principal value of largest size. A coupling is the size of eQVzz/h, for the isotope's tabulated quadrupole moment Q (Stone, IAEA, INDC(NDS)-0833, 2021). A site's number counts its element's sites in the structure's order."], "caution": "Some of these results are doubtful; see the notes after them.", "values": {"sites": {"La": {"Vzz_1e21_V_per_m2": null}, "Al1": {"Vzz_1e21_V_per_m2": -0.69, "asymmetry": 0.3, "Vzz_axis": "at 35° to its shortest bond (to Al)", "isotope": "27Al", "quadrupole_coupling_size_MHz": 2.44, "highest_NQR_line_MHz": 0.719}, "Al2": {"Vzz_1e21_V_per_m2": 1.59, "asymmetry": 0.42, "Vzz_axis": "along c", "isotope": "27Al", "quadrupole_coupling_size_MHz": 5.65, "highest_NQR_line_MHz": 1.64}, "Al3": {"Vzz_1e21_V_per_m2": 1.08, "asymmetry": 0.29, "Vzz_axis": "at right angles to c", "isotope": "27Al", "quadrupole_coupling_size_MHz": 3.82, "highest_NQR_line_MHz": 1.13}}}, "structure": {"cell": {"a": 9.257, "c": 5.382}, "sites": [["La", "2a", 0, 0, 0], ["Al", "8f", 0.25, 0.25, 0.25], ["Al", "8i", 0.3566, 0, 0], ["Al", "8j", 0.277, 0.5, 0]], "relaxed_in": "r²SCAN", "starting_structure": "a calculated one from the Alexandria database"}, "ground_state": {"method": "r²SCAN", "program": "dft", "energy_above_hull_meV_per_atom": 23, "magnetic_order": "none"}, "notes_on_the_results": {"notes": ["In 10²¹ V/m², Vzz comes out as +0.36 (asymmetry 0.00) at La. That isn't given as a value, since it changes much with the k-points.", "By Löwdin's projections, Al1's p orbital along the axis of Vzz holds 0.71 electrons, and the two across it 0.72 each on average; Al2's p orbital along the axis of Vzz holds 0.61 electrons, and the two across it 0.69 each on average; Al3's p orbital along the axis of Vzz holds 0.69 electrons, and the two across it 0.71 each on average. These counts move charge from anions to cations, so they compare only between sites with like neighbours, and to about 0.03 electron. In our tests an imbalance of under 0.2 electron followed the gradient poorly."]}, "run_times": {"this_property": ["r²SCAN single point with electric field gradients (13 atoms, 864 k-points): 6 s on 16 vCPUs (AMD EPYC).", "r²SCAN single point with electric field gradients (13 atoms, 384 k-points): 10 s on 4 vCPUs (AMD EPYC).", "r²SCAN single point (13 atoms, 384 k-points): 15 s on 4 vCPUs (AMD EPYC).", "Together these used 3.3 vCPU-minutes."]}}